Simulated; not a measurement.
{"formula": "MoPt2GeSi2", "space_group": "Pmc2_1", "property": "orbital make-up of the electronic states", "method": {"name": "r²SCAN, with Löwdin's projections of the states", "program": "our DFT code", "known_error": "In our tests on 61 crystals, our DFT code and VASP agreed within 0.05 eV on a centre and 1 point on a share nine times in ten, but another choice of orbitals often changes a share by 10 to 60% of itself, and typically moves a centre by 0.1 eV, or by 0.3 for an early metal's d and 0.7 for a metal's p."}, "notes": ["Our DFT code projects the states on free atoms' orbitals, made orthogonal by Löwdin's method, and our own script averages over energy, so counts and shares are approximate.", "A shell's centre is the mean energy of the middle 80% of its filled states, over all its element's atoms, and its marks are the means around their 10% and 90% points. Its count includes its share of the bonds, so a formally empty shell has one too.", "Energies are from the Fermi level, and states are counted down to −12 eV, or −17 for Mo 4d, Ge 4s, Ge 4p and Si 3p. A shell may have gaps between its marks, so its centre is a mean and needn't be a level. Weight in a distant band can pull a mark far out, and the centre too.", "Densities of states are of both spins, and are converged to about 5%, except beside narrow peaks and in dips. Those at the Fermi level are averaged over about 0.1 eV, so beside a steep edge they take in its tail.", "The rest of the states lies in shells that aren't named, such as most elements' outer s, or in no orbital, as between the atoms. Most metals' empty p shells aren't projected on, so their neighbours' counts and shares take in part of that weight.", "These states are calculated without spin–orbit coupling, which would split Pt 5d."], "values": {"filled_shells": {"Mo 4d": {"electrons_per_atom": 5.6, "centre_eV": -3.0, "lower_mark_eV": -6.9, "upper_mark_eV": -1.0}, "Pt 5d": {"electrons_per_atom": 8.9, "centre_eV": -4.52, "lower_mark_eV": -7.0, "upper_mark_eV": -2.2}, "Ge 4s": {"electrons_per_atom": 1.4, "centre_eV": -9.64, "lower_mark_eV": -12.1, "upper_mark_eV": -3.3}, "Ge 4p": {"electrons_per_atom": 2.7, "centre_eV": -4.65, "lower_mark_eV": -8.6, "upper_mark_eV": -1.2}, "Si 3p": {"electrons_per_atom": 2.6, "centre_eV": -4.51, "lower_mark_eV": -8.4, "upper_mark_eV": -1.6}}, "states_at_the_fermi_level_per_eV_per_atom": 0.19, "mean_states_per_eV_per_atom_in_ranges_from_the_fermi_level": {"−1.5 to 0 eV": 0.32, "−0.3 to 0 eV": 0.18, "0 to 0.3 eV": 0.22, "0 to 1.5 eV": 0.36}, "shares_at_the_fermi_level_percent": {"Mo 4d": 38, "Pt 5d": 21, "Si 3p": 16, "Ge 4p": 12, "Ge 4s": 3, "the rest": 9}, "states_at_the_fermi_level_per_eV_per_atom_of_its_element": {"Mo 4d": 0.43, "Pt 5d": 0.12, "Ge 4s": 0.039, "Ge 4p": 0.14, "Si 3p": 0.091}}, "structure": {"cell": {"a": 3.522, "b": 9.297, "c": 5.538}, "sites": [["Mo", "2a", 0, 0.1046, 0], ["Pt", "2a", 0, 0.2076, 0.4959], ["Pt", "2b", 0.5, 0.4626, 0.5014], ["Ge", "2a", 0, 0.3744, 0.8412], ["Si", "2b", 0.5, 0.0627, 0.6723], ["Si", "2b", 0.5, 0.2762, 0.1907]], "relaxed_in": "r²SCAN", "starting_structure": "a calculated one from the Open Quantum Materials Database"}, "ground_state": {"method": "r²SCAN", "program": "our DFT code", "energy_above_hull_meV_per_atom": 10, "magnetic_order": "none"}, "notes_on_the_results": {"notes": ["Within 1.5 eV of the Fermi level the density of states, per eV and atom and averaged over about 0.1 eV, is highest (0.69) at −1.35 eV. Within 1.5 eV of the Fermi level it is lowest (0.18) at −0.30 eV."]}, "run_times": {"this_property": ["Our DFT code, r²SCAN single point with density of states (12 atoms, 280 k-points, 1,596-point k-mesh for the density of states): 86 s on 16 vCPUs (Intel Xeon)."]}}